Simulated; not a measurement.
{"formula": "Zn3CoO4", "space_group": "Pmn2_1", "property": "refractive index and optical absorption", "method": {"name": "r²SCAN+U by independent particles, moved to HSE06's gap, without excitons, local fields, phonons or spin–orbit coupling", "program": "dft", "known_error": "We have no test on magnets, and in our tests on 54 other crystals with direct gaps over 1.2 eV, it missed the refractive index measured below the gap by 3% on average."}, "notes": ["In a magnet one shift for all transitions is crude, and those within an ion's own shell, which colour many such crystals, are missing.", "The onsets share the error of HSE06's gap. In our tests on 44 magnetic insulators of 3d metals, HSE06 missed the measured gap, mostly an edge of absorption, by 0.7 eV on average, and was usually too wide.", "The remaining notes are on the crystal's structure and ground state.", "In our tests on oxides, the gap in r²SCAN with a U missed measured ones by 0.5 eV on average, and was about as often too wide as too narrow.", "r²SCAN+U can choose the wrong magnetic order, or give one to a crystal that really has none."], "values": {"refractive_index_at_long_wavelengths": 1.97, "electronic_permittivity": 3.89, "refractive_index_at_589_nm": 2.1, "refractive_index_at_589_nm_by_polarisation": {"along a": 2.09, "along b": 2.1, "along c": 2.1}, "birefringence_at_long_wavelengths": 0.011, "birefringence_at_589_nm": 0.014, "abbe_number": null, "onset_of_direct_absorption_at_1_per_μm_eV": 2.38, "onset_above_band_gap_eV": 0.21, "onset_of_direct_absorption_at_10_per_μm_eV": 3.62, "direct_absorption_at_589_nm_per_μm": 0, "efficiency_of_an_ideal_solar_cell_0.5_μm_thick_by_direct_absorption_percent": 13.9}, "structure": {"cell": {"a": 6.484, "b": 5.616, "c": 5.215}, "sites": [["Zn", "2a", 0, 0.1677, 0], ["Zn", "4b", 0.2501, 0.3337, 0.4998], ["Co", "2a", 0, 0.8337, 0.4998], ["O", "2a", 0, 0.169, 0.3793], ["O", "2a", 0, 0.834, 0.8829], ["O", "4b", 0.2513, 0.6658, 0.379]], "relaxed_in": "r²SCAN+U (U = 2.3 eV on Co)", "starting_structure": "a calculated one from the Alexandria database"}, "ground_state": {"method": "r²SCAN+U", "program": "dft", "energy_above_hull_meV_per_atom": 5, "magnetic_order": "antiferromagnetic"}, "notes_on_the_results": {"notes": ["Every transition is moved up by 0.91 eV, which makes the least direct gap 2.22 eV, as in HSE06. The band gap in HSE06 is 2.18 eV, and without phonons nothing is absorbed between the two.", "The transition across r²SCAN+U's least direct gap is weak: its Kane energy 2|p|²/m is 0.01 eV, as a mean over polarisations (0.00 along a, 0.04 along b and 0.00 along c). The first transition at that point whose mean Kane energy is 1 eV or more lies 0.17 eV higher.", "Some polarisation reaches 1 per μm at 2.33 eV, and at 2.43 eV all of them do, a spread of 0.10 eV. By axis, it is first reached at 2.41 eV along a, 2.33 eV along b and 2.43 eV along c.", "Up to 9 eV, the mean ε₂, smoothed by 0.1 eV, has a peak of 1.7 at 5.1 eV.", "The mean index rises by 0.1557 from 656 to 486 nm, for an Abbe number of 7.0, which doesn't count, since the crystal absorbs at or near those wavelengths.", "Sunlight (AM1.5G) offers 11.1 mA/cm² above the band gap of 2.18 eV, of which a film 500 nm thick on a mirror, with no reflection at its front, absorbs 8.1. With only the radiative loss of a perfect absorber with that gap, a film's efficiency would be 13.9%."]}, "run_times": {"this_property": ["HSE06 single point with band energies (32 atoms, 16 k-points, bands at 1 k-point, spin-polarised): 65 s on 16 vCPUs (AMD EPYC).", "r²SCAN+U single point with independent-particle optics (32 atoms, 120 k-points, 60-point k-mesh for the optics, 261 bands, k·p interpolation between the k-points, spin-polarised): 2.7 min on 16 vCPUs (AMD EPYC).", "r²SCAN+U single point with independent-particle optics (32 atoms, 120 k-points, 1 k-point for the optics, 60 empty bands, spin-polarised): 97 s on 16 vCPUs (AMD EPYC).", "Together these used 86 vCPU-minutes."]}}